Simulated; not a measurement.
{"formula": "Li2CoMn(PO4)2", "space_group": "P2_1/m", "property": "magnetic ground state among collinear orders", "method": {"name": "r²SCAN+U (U = 2.3 eV on Co and 1.7 eV on Mn)", "program": "dft", "known_error": "On oxides and halides with a U in our tests, it told rightly whether a magnet has a net moment or is an antiferromagnet in 158 of 184, missed measured ordered moments by 0.3 μB on average, and gave an order to 10 of 11 that really have none. Its competing phases and elements may have used any of our builds. Put on one zero, their energies agreed within 0.13 meV per atom in nine of ten, but about one magnetic run in fifty ended in another state."}, "notes": ["The moments are spins alone, and a site's is that within a sphere whose radius is about 0.4 of its atom's shortest bond.", "In our tests on oxides, the gap in r²SCAN with a U missed measured ones by 0.5 eV on average, and was about as often too wide as too narrow."], "caution": "Some of these results are doubtful; see the notes after them.", "structure": {"cell": {"a": 4.705, "b": 6.018, "c": 10.335, "beta": 90.03}, "sites": [["Li", "2a", 0, 0, 0], ["Li", "2d", 0.5, 0, 0.5], ["Co", "2e", 0.032, 0.25, 0.2787], ["Mn", "2e", 0.4787, 0.25, 0.7775], ["P", "2e", 0.5927, 0.25, 0.0954], ["P", "2e", 0.9199, 0.25, 0.5876], ["O", "2e", 0.2434, 0.25, 0.5909], ["O", "2e", 0.2684, 0.25, 0.1007], ["O", "2e", 0.7108, 0.25, 0.9563], ["O", "2e", 0.7938, 0.25, 0.4501], ["O", "4f", 0.2123, 0.5461, 0.3409], ["O", "4f", 0.271, 0.547, 0.8351]], "relaxed_in": "r²SCAN+U (U = 2.3 eV on Co and 1.7 eV on Mn)", "starting_structure": "a calculated one from the Materials Project"}, "values": {"magnetic_order": "antiferromagnetic", "kind_of_order_is_decided_in_this_method": true, "net_moment_μB_per_formula_unit": 0.0, "site_moments_μB": {"Co": [2.63, -2.63], "Mn": [4.23, -4.23]}, "list_of_orders": [{"order": "the ground state's order (spins opposed in all of the Co–Mn pairs at 3.83 Å, all at 3.89 Å, all of the Co–Co pairs at 5.48 Å and all of the Mn–Mn pairs at 5.50 Å)", "energy_meV_per_magnetic_atom": -13.1}, {"order": "spins opposed in all of the Co–Mn pairs at 3.83 Å, all at 3.89 Å, all of the Co–Co pairs at 5.48 Å and none of the Mn–Mn pairs at 5.50 Å", "energy_meV_per_magnetic_atom": -12.1}, {"order": "spins opposed in all of the Co–Mn pairs at 3.83 Å, all at 3.89 Å, none of the Co–Co pairs at 5.48 Å and all of the Mn–Mn pairs at 5.50 Å", "energy_meV_per_magnetic_atom": -11.8}, {"order": "Co opposed to Mn (spins opposed in all of the Co–Mn pairs at 3.83 Å, all at 3.89 Å, none of the Co–Co pairs at 5.48 Å and none of the Mn–Mn pairs at 5.50 Å)", "energy_meV_per_magnetic_atom": -10.8}, {"order": "parallel spins", "energy_meV_per_magnetic_atom": 0}]}, "ground_state": {"method": "r²SCAN+U", "program": "dft", "energy_above_hull_meV_per_atom": 2}, "notes_on_the_results": {"notes": ["By their coarse meshes of k-points, the list's energies can be several meV off.", "Spins are opposed in all of the Co–Mn pairs at 3.83 Å and in all at 3.89 Å. The spins form alternating (010) layers, 3.0 Å apart.", "This is the lowest state found from 26 collinear starts. The list's distances and energies, per Co or Mn atom, are from rougher runs with fewer k-points, on the structure relaxed from parallel spins. With the full k-points, and relaxed only where that promised a gain, this state lies 13.1 meV per Co or Mn atom below parallel spins. Relaxing this order promised next to no gain, so its structure is the one to which the parallel start relaxed. The list leaves out further states, from −8.1 up.", "The electrons with a U may settle in several states, and this is the lowest that a search found in this cell."]}}